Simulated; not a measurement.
{"formula": "BiMgF5", "space_group": "P2_1/c", "property": "refractive index and optical absorption", "method": {"name": "r²SCAN by independent particles, moved to HSE06's gap, without excitons, local fields, phonons or spin–orbit coupling", "program": "dft", "known_error": "In our tests on 54 crystals with direct gaps over 1.2 eV, it missed the refractive index measured below the gap by 3% on average, while Abbe numbers were about a quarter too high, and absorption near the edge was often only half the measured."}, "notes": ["If p, d or f levels of Bi form a band edge, spin–orbit coupling mixes them, which can brighten a weak or forbidden transition, though not one that parity forbids, and can shrink the spread between polarisations.", "The onsets share the error of HSE06's gap. In our tests on 56 compounds of Tl, Pb or Bi, HSE06 without spin–orbit coupling missed the measured gap by 0.5 eV on average, and was usually too wide.", "The remaining notes are on the crystal's structure and ground state.", "Without spin–orbit coupling, the gap in r²SCAN of a compound of Pb, Bi or Po can be far wider than the real one, as it is in PbTe and Bi₂Te₃.", "With spin–orbit coupling a gap in r²SCAN is usually too narrow, so it needn't be nearer the real one than the gap without."], "caution": "Some of these results are doubtful; see the notes after them.", "values": {"refractive_index_at_long_wavelengths": 1.59, "electronic_permittivity": 2.54, "refractive_index_at_589_nm": 1.61, "refractive_index_at_589_nm_by_polarisation": {"at 38° from c": 1.6, "along b": 1.6, "at 43° from a": 1.63}, "birefringence_at_long_wavelengths": 0.03, "birefringence_at_589_nm": 0.031, "abbe_number": 50, "onset_of_direct_absorption_at_1_per_μm_eV": 6.84, "onset_above_band_gap_eV": 0.41, "onset_of_direct_absorption_at_10_per_μm_eV": 7.01, "direct_absorption_at_589_nm_per_μm": 0, "efficiency_of_an_ideal_solar_cell_0.5_μm_thick_by_direct_absorption_percent": 0.0}, "structure": {"cell": {"a": 4.926, "b": 9.807, "c": 8.153, "beta": 95.11}, "sites": [["Bi", "4e", 0.0495, 0.2406, 0.3997], ["Mg", "4e", 0.4518, 0.508, 0.3065], ["F", "4e", 0.1298, 0.6292, 0.3277], ["F", "4e", 0.2299, 0.1483, 0.6998], ["F", "4e", 0.234, 0.6071, 0.7003], ["F", "4e", 0.3455, 0.1028, 0.0027], ["F", "4e", 0.443, 0.1257, 0.3679]], "relaxed_in": "r²SCAN", "starting_structure": "a calculated one from the Alexandria database"}, "ground_state": {"method": "r²SCAN", "program": "dft", "energy_above_hull_meV_per_atom": 69, "magnetic_order": "none"}, "notes_on_the_results": {"notes": ["Every transition is moved up by 0.96 eV, which makes the least direct gap 6.50 eV, as in HSE06. The band gap in HSE06 is 6.42 eV, and without phonons nothing is absorbed between the two.", "The transition across r²SCAN's least direct gap, at Γ, is weak: its Kane energy 2|p|²/m is 0.02 eV, as a mean over polarisations. That is summed over the 2 transitions within about 0.03 eV of the lowest. The first transition at that point whose mean Kane energy is 1 eV or more lies 0.34 eV higher.", "Direct absorption that is under 1 per μm, but can still matter in a thick piece, begins at the least direct gap of 6.50 eV.", "Some polarisation reaches 1 per μm at 6.82 eV, and at 7.02 eV all of them do, a spread of 0.19 eV. The first polarisation lies along b and the last at 36° from c, 90° apart.", "Up to 14 eV, the mean ε₂, smoothed by 0.1 eV, has peaks of 2.9 at 7.8 eV and 3.7 at 9.4 eV.", "Spin–orbit coupling, which is left out, narrows the least direct gap by 0.53 eV, and may move the onsets by as much.", "The remaining notes are on the crystal's structure and ground state.", "Another structure of this formula, one from the Materials Project in space group C2/c, lies 8 meV per atom below the crystal."]}, "run_times": {"this_property": ["HSE06 single point with band energies (28 atoms, 16 k-points, bands at 5 k-points): 41 s on 16 vCPUs (Intel Xeon).", "r²SCAN single point with independent-particle optics (28 atoms, 54 k-points, 210 bands, k·p interpolation between the k-points): 45 s on 16 vCPUs (Intel Xeon).", "r²SCAN single point with independent-particle optics (28 atoms, 54 k-points, 1 k-point for the optics, 58 empty bands): 20 s on 16 vCPUs (Intel Xeon).", "Together these used 28 vCPU-minutes."]}}